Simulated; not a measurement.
{"formula": "Mg2CdZnS4", "space_group": "I-42m", "property": "piezoelectric response", "method": {"name": "r²SCAN, from the Berry phases and stresses of strained cells, the Born charges and the vibrations at Γ, at 0 K", "program": "dft", "known_error": "In our tests of r²SCAN on three crystals like wurtzite, d₃₃ was 2 to 20% from the measured one, and a soft crystal's coefficients, or those whose electrons' and atoms' parts largely cancel, can be much further off."}, "notes": ["The coefficients are the independent ones of one domain, in Voigt's notation, with x along a and y in the plane of a and b. e is for a held strain, and d for a free crystal.", "The remaining notes are on the crystal's structure and ground state.", "The gap in r²SCAN is typically 20 to 30% too narrow, by our tests."], "structure": {"cell": {"a": 5.669, "c": 11.184}, "sites": [["Mg", "4d", 0, 0.5, 0.25], ["Cd", "2a", 0, 0, 0], ["Zn", "2b", 0, 0, 0.5], ["S", "8i", 0.2348, 0.2348, 0.3748]], "relaxed_in": "r²SCAN", "starting_structure": "a calculated one from the Alexandria database"}, "values": {"largest_longitudinal_e_C_per_m2": 0.31, "largest_longitudinal_d_pC_per_N": 4.7, "largest_shear_d_pC_per_N": 8.4, "size_of_hydrostatic_d_pC_per_N": 0.0, "largest_longitudinal_g_mV_m_per_N": 68.4, "largest_thickness_coupling_k2_percent": 1.3, "largest_shear_thickness_coupling_k2_percent": 3.3, "largest_clamped_film_e31f_C_per_m2": 0.28, "largest_harvesting_figure_GPa": 1.2, "e_C_per_m2": {"e14": -0.26, "e36": -0.28}, "d_pC_per_N": {"d14": -7.9, "d36": -8.4}, "elastic_constants_GPa": {"C11": 82.8, "C12": 56.3, "C13": 55.5, "C33": 78.6, "C44": 33.1, "C66": 33.5}}, "ground_state": {"method": "r²SCAN", "program": "dft", "energy_above_hull_meV_per_atom": 22, "magnetic_order": "none"}, "notes_on_the_results": {"notes": ["The longitudinal e is largest in size along (x, y, z) = (0.58, 0.58, 0.58), at −0.31 C/m². Of that, +0.60 comes from the electrons with the atoms held, and −0.91 from the atoms' shifts.", "A plate's most nearly longitudinal thickness vibration has a coupling k² of up to 1.3%, with the plate's normal along (x, y, z) = (0.57, 0.57, 0.58). Along it, the static permittivity with the cell held is 7.5, and the stiffness against stretching is 109 GPa. A shear thickness vibration's k² is up to 3.3%, with the normal along (x, y, z) = (0.70, 0.00, 0.71). Its motion is along (x, y, z) = (0.00, 1.00, 0.00), with an e of 0.27 C/m² in size and a stiffness at zero field of 33.3 GPa. The static permittivity along that normal is 7.4.", "In a film that its substrate holds in the plane, the transverse coefficient e₃₁,f, which is the charge on its faces for a stretch in the plane, is up to 0.28 C/m² in size, with the film's normal along (x, y, z) = (0.57, 0.57, 0.58). With that normal, e₃₁,f is +0.28 C/m² for a stretch along (x, y, z) = (0.71, −0.71, 0.00), against +0.27 for one across that. Of the +0.28, −0.53 comes from the electrons with the atoms held, and +0.81 from the atoms' shifts. The harvesting figure e₃₁,f²/ε is up to 1.2 GPa, with the normal along c, where the film's relative permittivity is 7.4.", "In size, the largest longitudinal d is 4.7 pC/N, along (x, y, z) = (0.58, 0.58, 0.58). The largest voltage coefficient g of a plate with electrodes on its faces, which is d over the free crystal's permittivity, both along its normal, is 68.4 mV m/N, along (x, y, z) = (0.58, 0.58, 0.58). The largest shear coefficient of any cut is 8.4 pC/N in size, with the field along c, and the shear in the plane normal to the field. The crystal isn't polar, so an equal pressure on all sides gives no polarisation."]}, "run_times": {"this_property": ["r²SCAN DFPT Γ-point phonons, permittivity and Born charges with their ground state (8 atoms, 75 k-points, further k-points of its own for the field's response): 15 s on 16 vCPUs (AMD EPYC).", "r²SCAN single point with Berry-phase polarisation, 5 runs (8 atoms, 5×5×5 k-mesh): 17 to 28 s each on 4 vCPUs (AMD EPYC), summing to 1.9 min.", "Together these used 11 vCPU-minutes."]}}